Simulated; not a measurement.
{"formula": "LaMnIrGe2", "space_group": "I-4m2", "property": "surface energy and work function", "of": {"face": "(0 0 1)", "termination": "half a plane of La, with Ge at 1.30 Å beneath it as cut"}, "method": {"name": "r²SCAN on a slab", "program": "dft", "known_error": "In our r²SCAN tests on four faces of Fe and Ni, work functions were 0.25 to 1.0 eV too low, and Fe's mean surface energy matched measurement; other magnets' are untested."}, "notes": ["The slab was started in the crystal's magnetic order, and no other was tried at the face.", "The surface stress is rough: in our test on one face of a metal, it went from 0.8 to 1.9 N/m with the mesh and the thickness.", "The moments are sizes, for each element's outermost atoms, however deep those lie. Each is within a sphere whose radius is about 0.4 of its atom's shortest bond, so a change in that bond at the face changes the value by that alone.", "The cut leaves half of one plane on each side, and a face that ends in a whole plane can have very different values.", "The cut breaks 23.3 La–Ge (3.21 to 3.22 Å), 11.6 La–Ir (3.42 to 3.45 Å), 11.6 La–Mn (3.43 to 3.44 Å) and 5.8 Ge–Ge (2.64 Å) bonds per nm², for the two new faces together.", "The slab is bare and stoichiometric. A learned potential (PET-OMat) chose its cut and starting positions, from which r²SCAN relaxed it. A reconstruction may have been missed, and no other thickness was tried.", "The values leave out spin–orbit coupling.", "The remaining notes are on the crystal's structure and ground state.", "r²SCAN can give a metal moments that are too large, or that the real one lacks, and can choose the wrong order."], "caution": "The crystal's structure or ground state is in some doubt; see the notes after the results.", "values": {"surface_energy_J_per_m2": 1.36, "work_function_eV": 2.1, "tensile_surface_stress_averaged_over_directions_N_per_m": 0.8, "outer_atoms_move_out_from_slab_middle_A": {"La": -0.36}, "moment_within_spheres_of_topmost_atoms_μB": {"Mn": 3.53}, "their_moment_within_spheres_in_the_crystal_μB": {"Mn": 3.57}}, "structure": {"cell": {"a": 4.147, "c": 10.955}, "sites": [["La", "2a", 0, 0, 0], ["Mn", "2c", 0, 0.5, 0.25], ["Ir", "2d", 0, 0.5, 0.75], ["Ge", "4e", 0, 0, 0.3793]], "relaxed_in": "r²SCAN", "starting_structure": "a calculated one from the Alexandria database", "slab": {"atoms": 40, "thickness_A": 11.0, "surface_cell": {"a": 8.28, "b": 8.3, "gamma": 90.0}}}, "ground_state": {"method": "r²SCAN", "program": "dft", "energy_above_hull_meV_per_atom": 0, "magnetic_order": "antiferromagnetic"}, "notes_on_the_results": {"notes": ["Another cut of this face gives 1.39 J/m², as the mean of its two sides.", "The remaining notes are on the crystal's structure and ground state.", "In its magnetic order, a distortion shifts atoms by up to 0.01 Å, which is averaged out in the structure that is given."]}, "run_times": {"this_property": ["The learned potential PET-OMat, first guess at the structure, which DFT may not use (10 atoms): 9 s on 4 vCPUs (AMD EPYC).", "The learned potential PET-OMat, screening and relaxations of candidate slabs, 3 runs (at most 96 atoms): from 51 s (1 face) to 3.1 min (13 faces) on 16 vCPUs (AMD EPYC), summing to 4.8 min.", "r²SCAN relaxation in a fixed cell, 5 runs (spin-polarised, cell with vacuum): from 43 s (20 atoms, 45 k-points, 4 steps) to 6.4 min (40 atoms, 25 k-points, 7 steps) on 16 vCPUs, summing to 14 min.", "r²SCAN single point, 10 runs (spin-polarised): from 51 s (20 atoms, 98 k-points, cell with vacuum) to 5.3 min (20 atoms, 588 k-points) on 16 vCPUs, summing to 30 min.", "Together these used 13 vCPU-hours.", "These runs were for 5 cuts of its faces together."]}}